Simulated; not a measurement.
{"formula": "C12H14Cl4N4O2Pt", "space_group": "P-1", "property": "electric field gradients and quadrupole couplings", "method": {"name": "r²SCAN+rVV10", "program": "dft", "known_error": "In our tests on 74 crystals, 83 quadrupole couplings of various elements lay typically 10% from the measured ones, and within 25% four times in five, though small ones can be far off."}, "notes": ["The gradients are for atoms at rest. Vzz is the tensor's principal value of largest size. A coupling is the size of eQVzz/h, for the isotope's tabulated quadrupole moment Q (Stone, IAEA, INDC(NDS)-0833, 2021). A site's number counts its element's sites in the structure's order.", "Spin–orbit coupling is left out, which can move the gradients at and beside Pt. In our tests it moved some heavy elements' by next to nothing, and Bi's in Bi₂Se₃ by over half.", "Our tests had no ²H, and no ¹⁴N in a molecule. Where water or a CH₃, NH₃ or NH₄ group turns, a measured coupling is an average, and can be far smaller.", "The remaining notes are on the crystal's structure and ground state.", "With spin–orbit coupling a gap in r²SCAN+rVV10 is usually too narrow, so it needn't be nearer the real one than the gap without."], "caution": "Some of these results are doubtful; see the notes after them.", "structure": {"cell": {"a": 6.832, "b": 7.326, "c": 8.307, "alpha": 89.14, "beta": 73.75, "gamma": 88.23}, "sites": [["Pt", "1a", 0, 0, 0], ["C", "2i", 0.0107, 0.3226, 0.6556], ["C", "2i", 0.0946, 0.7671, 0.4403], ["C", "2i", 0.0876, 0.6388, 0.1775], ["C", "2i", 0.2277, 0.3804, 0.5914], ["C", "2i", 0.2934, 0.8143, 0.3665], ["C", "2i", 0.2875, 0.6876, 0.1096], ["O", "2i", 0.3031, 0.4667, 0.6853], ["N", "2i", 0.3301, 0.3366, 0.4345], ["N", "2i", 0.3833, 0.7724, 0.2056], ["H", "2i", 0.0297, 0.8003, 0.5716], ["H", "2i", 0.0063, 0.5708, 0.1029], ["H", "2i", 0.2675, 0.2678, 0.3574], ["H", "2i", 0.3855, 0.884, 0.4316], ["H", "2i", 0.3722, 0.6645, 0.9802], ["H", "2i", 0.4726, 0.3879, 0.3865], ["H", "2i", 0.4694, 0.1874, 0.8473], ["Cl", "2i", 0.2033, 0.1886, 0.1016], ["Cl", "2i", 0.2687, 0.9517, 0.7622]], "relaxed_in": "r²SCAN+rVV10", "starting_structure": "a measured one from the Crystallography Open Database"}, "values": {"sites": {"Pt": {"Vzz_1e21_V_per_m2": null}, "C1": {"Vzz_1e21_V_per_m2": 3.34, "asymmetry": 0.28}, "C2": {"Vzz_1e21_V_per_m2": 3.23, "asymmetry": 0.21}, "C3": {"Vzz_1e21_V_per_m2": 3.7, "asymmetry": 0.24}, "C4": {"Vzz_1e21_V_per_m2": 3.4, "asymmetry": 0.24}, "C5": {"Vzz_1e21_V_per_m2": -3.39, "asymmetry": 0.69}, "C6": {"Vzz_1e21_V_per_m2": -3.38, "asymmetry": 0.84}, "O": {"Vzz_1e21_V_per_m2": -14.3, "asymmetry": 0.36, "isotope": "17O", "quadrupole_coupling_size_MHz": 8.88, "highest_NQR_line_MHz": 2.6}, "N1": {"Vzz_1e21_V_per_m2": -6.11, "asymmetry": 0.34, "isotope": "14N", "quadrupole_coupling_size_MHz": 3.02, "highest_NQR_line_MHz": 2.52}, "N2": {"Vzz_1e21_V_per_m2": 1.66, "asymmetry": 0.12, "isotope": "14N", "quadrupole_coupling_size_MHz": 0.821, "highest_NQR_line_MHz": 0.641}, "H1": {"Vzz_1e21_V_per_m2": 2.71, "asymmetry": 0.07, "isotope": "2H", "quadrupole_coupling_size_MHz": 0.188, "highest_NQR_line_MHz": 0.144}, "H2": {"Vzz_1e21_V_per_m2": 2.94, "asymmetry": 0.04, "isotope": "2H", "quadrupole_coupling_size_MHz": 0.203, "highest_NQR_line_MHz": 0.155}, "H3": {"Vzz_1e21_V_per_m2": 3.52, "asymmetry": 0.17, "isotope": "2H", "quadrupole_coupling_size_MHz": 0.243, "highest_NQR_line_MHz": 0.193}, "H4": {"Vzz_1e21_V_per_m2": 2.81, "asymmetry": 0.06, "isotope": "2H", "quadrupole_coupling_size_MHz": 0.194, "highest_NQR_line_MHz": 0.148}, "H5": {"Vzz_1e21_V_per_m2": 2.8, "asymmetry": 0.07, "isotope": "2H", "quadrupole_coupling_size_MHz": 0.194, "highest_NQR_line_MHz": 0.149}, "H6": {"Vzz_1e21_V_per_m2": 2.94, "asymmetry": 0.18, "isotope": "2H", "quadrupole_coupling_size_MHz": 0.203, "highest_NQR_line_MHz": 0.162}, "H7": {"Vzz_1e21_V_per_m2": 2.88, "asymmetry": 0.12, "isotope": "2H", "quadrupole_coupling_size_MHz": 0.199, "highest_NQR_line_MHz": 0.156}, "Cl1": {"Vzz_1e21_V_per_m2": 19.6, "asymmetry": 0.14, "Vzz_axis": "towards a neighbouring Pt", "isotope": "35Cl", "quadrupole_coupling_size_MHz": 38.7, "highest_NQR_line_MHz": 19.4}, "Cl2": {"Vzz_1e21_V_per_m2": 20.5, "asymmetry": 0.05, "Vzz_axis": "towards a neighbouring Pt", "isotope": "35Cl", "quadrupole_coupling_size_MHz": 40.5, "highest_NQR_line_MHz": 20.3}}}, "ground_state": {"method": "r²SCAN+rVV10", "program": "dft", "energy_above_hull_meV_per_atom": 199, "magnetic_order": "none"}, "notes_on_the_results": {"notes": ["In 10²¹ V/m², Vzz comes out as −15.3 (asymmetry 0.20) at Pt. That isn't given as a value, since it's what is left of large parts that cancel, on which our codes have disagreed.", "By Löwdin's projections, Cl1's p orbital along the axis of Vzz holds 1.62 electrons, and the two across it 1.95 each on average; Cl2's p orbital along the axis of Vzz holds 1.61 electrons, and the two across it 1.96 each on average. These counts move charge from anions to cations, so they compare only between sites with like neighbours, and to about 0.03 electron. In our tests such counts followed large changes of a gradient, but not always those of about 10%.", "Where the asymmetry is near 1, Vzz's sign and axis say little.", "The remaining notes are on the crystal's structure and ground state.", "In our tests on crystals of molecules, so narrow a gap in r²SCAN+rVV10 was typically 25 to 40% narrower than HSE06's."]}, "run_times": {"this_property": ["r²SCAN+rVV10 single point with electric field gradients (37 atoms, 120 k-points): 19 s on 16 vCPUs (AMD EPYC).", "r²SCAN+rVV10 single point (37 atoms, 120 k-points): 30 s on 16 vCPUs (AMD EPYC).", "Together these used 13 vCPU-minutes."]}}